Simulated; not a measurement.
{"title": "Y dissolved in RhAl", "series": ["Guests in RhAl, on the Al site", "Guests in RhAl, on the Rh site", "Y in intermetallic compounds, on a host atom's site"], "method": "Plane-wave PAW DFT in our DFT code, in a neutral periodic cell of the ideal crystal, of fixed size, at 0 K, with no zero-point energy or spin–orbit coupling. The learned potential PET-OMat-S 1.0 proposed starting structures, and gives none of the values. r²SCAN relaxed them with quicker settings: a 2×2×2 k-mesh, a smearing of 0.2 eV, coarser grids, larger cores for a host's late metals, and plane waves that fade out around 390 eV. r²SCAN's energies are single points at those structures, on a 8×8×8 mesh (interpolated from a coarser one) with that cutoff at 450 eV and a search for lower electronic and magnetic states, and are extrapolated from a smearing of 0.1 eV to none. PBEsol, RPBE and optB86b-vdW gave single points on the coarse mesh, with spin only where r²SCAN has moments and with those structures stretched to each one's own lattice, and take r²SCAN's correction for the mesh.", "definitions": "A solution energy is that of putting one guest atom in the crystal, and is positive where that costs energy. The guest comes from hexagonal close-packed Y. A removed host atom goes to a reservoir at either of two limits. Each is where the host meets that pure element (face-centred cubic Rh; face-centred cubic Al) or, if that comes first, where the other element's vacancies cost nothing. Each method has its own limits, which are named as in r²SCAN. These are outer bounds, which ignore antisites, the host's other compounds and any that the guest would form. A relaxation volume is by how much the defect would swell a free crystal, from the cell's pressure. The strain energy is roughly what that swelling would take off the solution energy, and hasn't been taken off. A route's highest saddle includes the making of any vacancy, and so is its activation energy in equilibrium, along its easiest direction. Routes and sites that aren't listed aren't compared, and may be lower.", "known_errors": "These solution energies haven't been checked against measurements. In compounds, activation energies were on average 51% off the measured ones, and 9 of 10 were too high. That misses our mark for the values. In tests, a final mesh 1.6 times as dense moved 9 solution energies by 0.03 eV on average (0.9% of their size, and 0.06 eV at most). Cells of twice the size moved 15 solution energies by 0.05 eV on average (1.4% of their size, and 0.19 eV at most). VASP in our DFT code's place moved 9 solution energies by 0.01 eV on average (0.3% of their size, and 0.03 eV at most).", "doubts": ["Some of these results are doubtful; see the notes after them."], "host": {"name": "RhAl", "structure": "CsCl type", "space_group": "Pm-3m (221)", "r²SCAN lattice constants, Å": [2.979, 2.979, 2.979], "r²SCAN bulk modulus, GPa": 213, "supercell": "108 sites, at least 12.64 Å from their images", "formation energy, eV per atom": {"r²SCAN": -1.16, "PBEsol": -1.09, "RPBE": -1.06, "optB86b-vdW": -1.07}, "r²SCAN mean Bader charges, e": {"Rh": -2.15, "Al": 2.15}, "r²SCAN chemical potentials, in eV from the pure elements'": {"Rh-rich (where Al vacancies cost nothing)": {"Rh": -0.2, "Al": -2.13}, "Al-rich (where Rh vacancies cost nothing)": {"Rh": -1.98, "Al": -0.34}}}, "sites": {"on the Rh site": {"solution energy, eV": {"against pure Rh": {"r²SCAN": 4.16, "PBEsol": 3.85, "RPBE": 3.74, "optB86b-vdW": 3.73}, "Rh-rich (where Al vacancies cost nothing)": {"r²SCAN": 3.96, "PBEsol": 3.85, "RPBE": 3.5, "optB86b-vdW": 3.61}, "Al-rich (where Rh vacancies cost nothing)": {"r²SCAN": 2.18, "PBEsol": 1.92, "RPBE": 1.92, "optB86b-vdW": 1.88}}, "agreement": "r²SCAN, PBEsol, RPBE and optB86b-vdW put its value against pure Rh from 3.73 to 4.16 eV, a spread of 10% of r²SCAN's value.", "in r²SCAN": {"guest's nearest atoms' distances, Å": {"Al": [2.77, 2.77, 2.77, 2.77, 2.77, 2.77, 2.77, 2.77], "Rh": [2.96, 2.96, 2.96, 2.96, 2.97, 2.97]}, "guest's Bader charge, e": 1.29, "guest's Bader volume, Å³": 13.2, "guest's moment, μB": 0.0, "relaxation volume, Å³": 16.5, "those distances in the perfect crystal, Å": {"Al": [2.58, 2.58, 2.58, 2.58, 2.58, 2.58, 2.58, 2.58], "Rh": [2.98, 2.98, 2.98, 2.98, 2.98, 2.98]}, "guest's distance from the site, Å": 0.0, "largest move of a host atom, Å": 0.19, "strain energy of the fixed cell, eV": 0.13, "atoms around the guest (x y z from it, Å)": "Al -1.60 -1.60 1.60; Al 1.60 -1.60 -1.60; Al -1.60 -1.60 -1.60; Al -1.60 1.60 1.60; Al 1.60 -1.60 1.60; Al -1.60 1.60 -1.60; Al 1.60 1.60 1.60; Al 1.60 1.60 -1.60; Rh 0.00 -2.96 0.00; Rh -2.96 0.00 0.00; Rh 2.96 0.00 0.00; Rh 0.00 2.96 0.00; Rh 0.00 0.00 2.97; Rh 0.00 0.00 -2.97"}}, "on the Al site": {"solution energy, eV": {"against pure Al": {"r²SCAN": 1.67, "PBEsol": 1.51, "RPBE": 1.47, "optB86b-vdW": 1.35}, "Rh-rich (where Al vacancies cost nothing)": {"r²SCAN": -0.45, "PBEsol": -0.67, "RPBE": -0.42, "optB86b-vdW": -0.67}, "Al-rich (where Rh vacancies cost nothing)": {"r²SCAN": 1.33, "PBEsol": 1.27, "RPBE": 1.17, "optB86b-vdW": 1.06}}, "agreement": "r²SCAN, PBEsol, RPBE and optB86b-vdW put its value against pure Al from 1.35 to 1.67 eV, a spread of 19% of r²SCAN's value.", "in r²SCAN": {"guest's nearest atoms' distances, Å": {"Rh": [2.69, 2.69, 2.69, 2.69, 2.69, 2.69, 2.69, 2.69], "Al": [3.03, 3.03, 3.03, 3.03, 3.03, 3.03]}, "guest's Bader charge, e": 1.55, "guest's Bader volume, Å³": 11.6, "guest's moment, μB": 0.0, "relaxation volume, Å³": 13.1, "those distances in the perfect crystal, Å": {"Rh": [2.58, 2.58, 2.58, 2.58, 2.58, 2.58, 2.58, 2.58], "Al": [2.98, 2.98, 2.98, 2.98, 2.98, 2.98]}, "guest's distance from the site, Å": 0.0, "largest move of a host atom, Å": 0.11, "strain energy of the fixed cell, eV": 0.08, "atoms around the guest (x y z from it, Å)": "Rh -1.55 1.55 1.55; Rh 1.55 -1.55 -1.55; Rh -1.55 -1.55 1.55; Rh -1.55 -1.55 -1.55; Rh 1.55 1.55 -1.55; Rh -1.55 1.55 -1.55; Rh 1.55 -1.56 1.55; Rh 1.55 1.55 1.55; Al 0.00 0.00 3.03; Al 0.00 0.00 -3.03; Al 3.03 0.00 0.00; Al 0.00 3.03 0.00; Al 0.00 -3.03 0.00; Al -3.03 0.00 0.00"}}}, "compared": {"Rh-rich (where Al vacancies cost nothing)": {"lowest of these sites": {"r²SCAN": "Al site", "PBEsol": "Al site", "RPBE": "Al site", "optB86b-vdW": "Al site"}, "each route's highest saddle over the guest on its lowest site, or in a pair with a vacancy where that lies lower, eV": {"by Rh vacancies": {"r²SCAN": 9.69, "PBEsol": 9.82, "RPBE": 8.58, "optB86b-vdW": 9.25}, "by Al vacancies": {"r²SCAN": 2.03, "PBEsol": 1.96, "RPBE": 1.78, "optB86b-vdW": 1.81}}, "such a pair's depth under the lowest site, with its vacancy paid for and with no clusters, eV": {"on Al sites": {"r²SCAN": 0.11, "PBEsol": 0.03, "RPBE": 0.08, "optB86b-vdW": 0.07}}, "lowest of these routes": {"r²SCAN": "by Al vacancies", "PBEsol": "by Al vacancies", "RPBE": "by Al vacancies", "optB86b-vdW": "by Al vacancies"}}, "Al-rich (where Rh vacancies cost nothing)": {"lowest of these sites": {"r²SCAN": "Al site", "PBEsol": "Al site", "RPBE": "Al site", "optB86b-vdW": "Al site"}, "each route's highest saddle over the guest on its lowest site, eV": {"by Rh vacancies": {"r²SCAN": 4.23, "PBEsol": 3.99, "RPBE": 3.74, "optB86b-vdW": 3.98}, "by Al vacancies": {"r²SCAN": 3.7, "PBEsol": 3.87, "RPBE": 3.28, "optB86b-vdW": 3.47}}, "lowest of these routes": {"r²SCAN": "by Al vacancies", "PBEsol": "by Al vacancies", "RPBE": "by Al vacancies", "optB86b-vdW": "by Al vacancies"}}}, "notes_on_the_results": {"doubts": ["In r²SCAN the guest and a vacancy on the Rh sites still attract by 0.38 eV when 5.16 Å apart. If that comes from the cell's size, that site's solution, binding and activation energies are off by up to as much.", "The route by Rh vacancies has doubts, which its own record lists.", "The route by Al vacancies has doubts, which its own record lists."]}, "run_times": ["r²SCAN relaxation of the perfect supercell, in our DFT code (108 atoms): 87 s on 16 vCPUs (AMD EPYC).", "r²SCAN single points at the full cutoff, on the fine mesh with a search for lower electronic states, and on the coarse mesh, in our DFT code, 3 runs (108 atoms): 41 to 59 s each on one H100.", "single points in PBEsol, RPBE, optB86b-vdW, in our DFT code, 3 runs (108 atoms): 10 to 17 s each on one H100.", "relaxations of a reference crystal or molecule in each functional, in our DFT code, 8 runs (1 to 2 atoms): 5 to 16 s each on 8 vCPUs (AMD EPYC).", "a search for single sites' forms with the learned potential PET-OMat-S 1.0, which only proposes structures, 2 runs (108 atoms): 46 to 50 s each on 4 vCPUs (AMD EPYC).", "r²SCAN relaxations of one site, in our DFT code, 2 runs (108 atoms): 36 to 54 s each on 8 vCPUs (AMD EPYC 9755)."]}